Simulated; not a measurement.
{"series": "HfO2 with 4 X on cation sites and 2 W on cation sites, in a cell of 32 formula units, stress-free", "what_changes": "the element X", "about": "These values are gathered from the members' own records, and the series may have further members that aren't given here. A pair of members is compared in the methods that have both. The methods disagree on it if two put it in opposite orders, each by more than any stated margin, and it's otherwise too close to tell if one is within that margin. Signs are counted likewise. A percentage is null where the mean size is within the margin. Agreement between methods doesn't show that they're right.", "quantities": [{"quantity": "the monoclinic (P2₁/c) phase's energy over the polar phase's, in meV per formula unit", "methods_and_checks": ["DFT, from structures that the learned potential PET-MAD proposed. Each semilocal functional has its own relaxations, and any other method is a single point on those of r²SCAN+rVV10. The nearest checks against measurements follow, for r²SCAN+rVV10. The tetragonal phase's energy over the monoclinic's at 0 K, against the heats of that change in hot HfO2 and ZrO2: 28% too high on 2 values (mark 30%); the change is 98% off. This missed our marks. Whether the dopants with which one lab found a high remanent polarisation (Y, La, Sr, Ba, Nd, Sm and Er) favour polar over monoclinic HfO2, at 6.25%, more than those with a low one (Al, Ga, In, Mg, Co and Ni): 42 of 42 pairs go the right way. This met our marks. The order within either group wasn't tested. Which way HfO2's phases move with more Y, Sr, Ba, Mg or Ce, against experiment: 5 of 6 go the right way. This met our marks. The wrong one is Mg's."], "members": [{"member": "Al", "note": "The polar phase isn't kept in r²SCAN.", "r²SCAN+rVV10": -62.7, "PBEsol": -75.5, "LDA": -66.7, "HSE06": -84.7}, {"member": "Sc", "r²SCAN+rVV10": -53.0, "r²SCAN": -67.5, "PBEsol": -68.8, "LDA": -60.4, "HSE06": -74.6}, {"member": "Y", "r²SCAN+rVV10": -35.4, "r²SCAN": -49.6, "PBEsol": -52.7, "LDA": -43.8, "HSE06": -57.4}, {"member": "La", "note": "Its own record lists a doubt. The cell that is listed as the monoclinic phase is strongly distorted, and lies 38% of the way to the tetragonal phase.", "r²SCAN": -49.3, "PBEsol": -36.8, "LDA": -18.6, "HSE06": -61.8}]}, {"quantity": "the tetragonal (P4₂/nmc) phase's energy over the polar phase's, in meV per formula unit", "methods_and_checks": ["DFT, from structures that the learned potential PET-MAD proposed. Each semilocal functional has its own relaxations, and any other method is a single point on those of r²SCAN+rVV10. The nearest checks against measurements follow, for r²SCAN+rVV10. The tetragonal phase's energy over the monoclinic's at 0 K, against the heats of that change in hot HfO2 and ZrO2: 28% too high on 2 values (mark 30%); the change is 98% off. This missed our marks. Whether the dopants with which one lab found a high remanent polarisation (Y, La, Sr, Ba, Nd, Sm and Er) favour polar over monoclinic HfO2, at 6.25%, more than those with a low one (Al, Ga, In, Mg, Co and Ni): 42 of 42 pairs go the right way. This met our marks. The order within either group wasn't tested. Which way HfO2's phases move with more Y, Sr, Ba, Mg or Ce, against experiment: 5 of 6 go the right way. This met our marks. The wrong one is Mg's."], "members": [{"member": "Al", "note": "The polar phase isn't kept in r²SCAN. Its own record lists a doubt. The cell that is listed as tetragonal is so only on average. It has distorted with the cell's own period, and only 50% of the Hf and Zr that could have eight bonds keep them. An undistorted tetragonal phase would lie higher.", "r²SCAN+rVV10": -39.2, "PBEsol": -35.9, "LDA": -36.8, "HSE06": -43.7}, {"member": "Sc", "note": "Its own record lists a doubt. The cell that is listed as tetragonal is so only on average. It has distorted with the cell's own period, and only 38% of the Hf and Zr that could have eight bonds keep them. An undistorted tetragonal phase would lie higher.", "r²SCAN+rVV10": 29.6, "r²SCAN": 28.9, "PBEsol": 26.6, "LDA": 25.7, "HSE06": 20.6}, {"member": "Y", "note": "Its own record lists a doubt. The cell that is listed as tetragonal is so only on average. It has distorted with the cell's own period, and only 35% of the Hf and Zr that could have eight bonds keep them. An undistorted tetragonal phase would lie higher.", "r²SCAN+rVV10": -0.8, "r²SCAN": 0.5, "PBEsol": -1.4, "LDA": -5.5, "HSE06": -6.4}, {"member": "La", "note": "A cell that was begun as the Pbcn phase ended nearest to the tetragonal one, 2.9 meV per formula unit lower in r²SCAN+rVV10, and isn't counted. Its own record lists a doubt. The cell that is listed as tetragonal is so only on average. It has distorted with the cell's own period, and only 35% of the Hf and Zr that could have eight bonds keep them. An undistorted tetragonal phase would lie higher.", "r²SCAN+rVV10": -17.0, "r²SCAN": -19.5, "PBEsol": -18.0, "LDA": -17.6, "HSE06": -23.9}], "agreement": {"margin": 2.0, "all methods": {"on_each_member's_sign": {"agree": 3, "disagree": 0, "too_close_to_tell": 1}, "on_each_pair's_order": {"agree": 6, "disagree": 0}}, "PBEsol against r²SCAN+rVV10": {"on_each_member's_sign": {"agree": 3, "disagree": 0, "too_close_to_tell": 1}, "on_each_pair's_order": {"agree": 6, "disagree": 0}, "mean_difference": -0.325, "mean_absolute_difference_as_percent_of_the_mean_size": 9.1, "mean_absolute_difference_in_changes_between_members_as_percent_of_their_mean_size": 8.7}, "LDA against r²SCAN+rVV10": {"on_each_member's_sign": {"agree": 3, "disagree": 0, "too_close_to_tell": 1}, "on_each_pair's_order": {"agree": 6, "disagree": 0}, "mean_difference": -1.7, "mean_absolute_difference_as_percent_of_the_mean_size": 13.4, "mean_absolute_difference_in_changes_between_members_as_percent_of_their_mean_size": 11.1}, "HSE06 against r²SCAN+rVV10": {"on_each_member's_sign": {"agree": 3, "disagree": 0, "too_close_to_tell": 1}, "on_each_pair's_order": {"agree": 6, "disagree": 0}, "mean_difference": -6.5, "mean_absolute_difference_as_percent_of_the_mean_size": 30.0, "mean_absolute_difference_in_changes_between_members_as_percent_of_their_mean_size": 6.6}, "r²SCAN against r²SCAN+rVV10": {"on_each_member's_sign": {"agree": 2, "disagree": 0, "too_close_to_tell": 1}, "on_each_pair's_order": {"agree": 3, "disagree": 0}, "mean_difference": -0.633, "mean_absolute_difference_as_percent_of_the_mean_size": 9.5, "mean_absolute_difference_in_changes_between_members_as_percent_of_their_mean_size": 8.2}}}, {"quantity": "the polar phase's gap, in eV", "methods_and_checks": ["DFT, from structures that the learned potential PET-MAD proposed. Each semilocal functional has its own relaxations, and any other method is a single point on those of r²SCAN+rVV10. The gap counts a defect's level. The nearest checks against measurements follow. The HSE06 gap, against a film of Hf0.5Zr0.5O2: 6% too high on 1 value (mark 10%). This met our marks."], "members": [{"member": "Al", "note": "The polar phase isn't kept in r²SCAN.", "r²SCAN+rVV10": 2.7, "PBEsol": 2.36, "LDA": 2.18, "HSE06": 3.75}, {"member": "Sc", "r²SCAN+rVV10": 2.66, "r²SCAN": 2.69, "PBEsol": 2.3, "LDA": 2.26, "HSE06": 3.68}, {"member": "Y", "r²SCAN+rVV10": 2.72, "r²SCAN": 2.75, "PBEsol": 2.35, "LDA": 2.31, "HSE06": 3.75}, {"member": "La", "r²SCAN+rVV10": 2.78, "r²SCAN": 2.82, "PBEsol": 2.43, "LDA": 2.38, "HSE06": 3.82}], "agreement": {"margin": 0.03, "all methods": {"on_each_member's_sign": {"agree": 4, "disagree": 0}, "on_each_pair's_order": {"agree": 4, "disagree": 1, "too_close_to_tell": 1}}, "PBEsol against r²SCAN+rVV10": {"on_each_member's_sign": {"agree": 4, "disagree": 0}, "on_each_pair's_order": {"agree": 5, "disagree": 0, "too_close_to_tell": 1}, "mean_difference": -0.355, "mean_absolute_difference_as_percent_of_the_mean_size": 13.1, "mean_absolute_difference_in_changes_between_members_as_percent_of_their_mean_size": 26.3}, "LDA against r²SCAN+rVV10": {"on_each_member's_sign": {"agree": 4, "disagree": 0}, "on_each_pair's_order": {"agree": 4, "disagree": 1, "too_close_to_tell": 1}, "mean_difference": -0.433, "mean_absolute_difference_as_percent_of_the_mean_size": 15.9, "mean_absolute_difference_in_changes_between_members_as_percent_of_their_mean_size": 97.4}, "HSE06 against r²SCAN+rVV10": {"on_each_member's_sign": {"agree": 4, "disagree": 0}, "on_each_pair's_order": {"agree": 5, "disagree": 0, "too_close_to_tell": 1}, "mean_difference": 1.03, "mean_absolute_difference_as_percent_of_the_mean_size": 38.1, "mean_absolute_difference_in_changes_between_members_as_percent_of_their_mean_size": 26.3}, "r²SCAN against r²SCAN+rVV10": {"on_each_member's_sign": {"agree": 3, "disagree": 0}, "on_each_pair's_order": {"agree": 3, "disagree": 0}, "mean_difference": 0.0333, "mean_absolute_difference_as_percent_of_the_mean_size": 1.2, "mean_absolute_difference_in_changes_between_members_as_percent_of_their_mean_size": 8.3}}}, {"quantity": "the barrier to uniform reversal by the tetragonal structure, in meV per formula unit", "methods_and_checks": ["DFT, from structures that the learned potential PET-MAD proposed. Each semilocal functional has its own relaxations, and any other method is a single point on those of r²SCAN+rVV10. A barrier is its top over the starting state, so it leaves out the larger climb from any lower structure on the way. Barriers have no measured values. The nearest checks against measurements follow, for r²SCAN+rVV10. The steepest slope of a uniform reversal's energy against its polarisation, on the route where it's least, against the coercive fields along c of (111) HfO2 films with Ce, Y or Zr: 7.7 times as large on 5 values (mark 50%). This missed our marks. Films switch by nuclei and moving walls."], "members": [{"member": "Al", "note": "The polar phase isn't kept in r²SCAN. Its own record lists a doubt. In r²SCAN+rVV10 the band by the tetragonal structure passes through a structure 24 meV per formula unit below both polar states. The barrier that is given counts from the start, and the climb out of that structure is larger. The free path reaches the same state as the route by the tetragonal structure over a lower top whose rows are also in step, so that band's barrier may be only an upper bound. The rest of the free path needn't be uniform, though.", "PBEsol": 16.1, "HSE06": 6.0}, {"member": "Sc", "r²SCAN+rVV10": 51.9, "r²SCAN": 50.3, "PBEsol": 52.3, "LDA": 57.3, "HSE06": 40.5}, {"member": "Y", "note": "Its own record lists a doubt. The free path reaches the same state as the route by the tetragonal structure over a lower top whose rows are also in step, so that band's barrier may be only an upper bound. The rest of the free path needn't be uniform, though.", "r²SCAN": 32.3, "PBEsol": 36.3, "LDA": 42.0, "HSE06": 27.1}, {"member": "La", "note": "No value, as the reversed state relaxed to a structure nearer to the Pbcn phase."}]}, {"quantity": "the barrier to uniform reversal across the cation planes, in meV per formula unit", "methods_and_checks": ["DFT, from structures that the learned potential PET-MAD proposed. Each semilocal functional has its own relaxations, and any other method is a single point on those of r²SCAN+rVV10. A barrier is its top over the starting state, so it leaves out the larger climb from any lower structure on the way. Barriers have no measured values. The nearest checks against measurements follow, for r²SCAN+rVV10. The steepest slope of a uniform reversal's energy against its polarisation, on the route where it's least, against the coercive fields along c of (111) HfO2 films with Ce, Y or Zr: 7.7 times as large on 5 values (mark 50%). This missed our marks. Films switch by nuclei and moving walls."], "members": [{"member": "Al", "note": "The polar phase isn't kept in r²SCAN.", "r²SCAN+rVV10": 171.3, "PBEsol": 166.0, "LDA": 151.8, "HSE06": 204.8}, {"member": "Sc", "r²SCAN+rVV10": 171.8, "r²SCAN": 186.7, "PBEsol": 169.5, "LDA": 162.9, "HSE06": 202.5}, {"member": "Y", "r²SCAN+rVV10": 174.8, "r²SCAN": 189.6, "PBEsol": 172.5, "LDA": 166.4, "HSE06": 205.3}, {"member": "La", "r²SCAN+rVV10": 163.4, "r²SCAN": 175.1, "PBEsol": 161.0, "LDA": 158.4, "HSE06": 190.9}], "agreement": {"margin": 2.0, "all methods": {"on_each_member's_sign": {"agree": 4, "disagree": 0}, "on_each_pair's_order": {"agree": 3, "disagree": 2, "too_close_to_tell": 1}}, "PBEsol against r²SCAN+rVV10": {"on_each_member's_sign": {"agree": 4, "disagree": 0}, "on_each_pair's_order": {"agree": 5, "disagree": 0, "too_close_to_tell": 1}, "mean_difference": -3.08, "mean_absolute_difference_as_percent_of_the_mean_size": 1.8, "mean_absolute_difference_in_changes_between_members_as_percent_of_their_mean_size": 26.2}, "LDA against r²SCAN+rVV10": {"on_each_member's_sign": {"agree": 4, "disagree": 0}, "on_each_pair's_order": {"agree": 4, "disagree": 1, "too_close_to_tell": 1}, "mean_difference": -10.5, "mean_absolute_difference_as_percent_of_the_mean_size": 6.1, "mean_absolute_difference_in_changes_between_members_as_percent_of_their_mean_size": 126.8}, "HSE06 against r²SCAN+rVV10": {"on_each_member's_sign": {"agree": 4, "disagree": 0}, "on_each_pair's_order": {"agree": 4, "disagree": 0, "too_close_to_tell": 2}, "mean_difference": 30.5, "mean_absolute_difference_as_percent_of_the_mean_size": 17.9, "mean_absolute_difference_in_changes_between_members_as_percent_of_their_mean_size": 52.4}, "r²SCAN against r²SCAN+rVV10": {"on_each_member's_sign": {"agree": 3, "disagree": 0}, "on_each_pair's_order": {"agree": 3, "disagree": 0}, "mean_difference": 13.8, "mean_absolute_difference_as_percent_of_the_mean_size": 8.1, "mean_absolute_difference_in_changes_between_members_as_percent_of_their_mean_size": 28.1}}}, {"quantity": "the barrier on the lowest free path found, in meV per formula unit", "methods_and_checks": ["DFT, from structures that the learned potential PET-MAD proposed. Each semilocal functional has its own relaxations, and any other method is a single point on those of r²SCAN+rVV10. A barrier is its top over the starting state, so it leaves out the larger climb from any lower structure on the way. On a free path the rows of atoms needn't reverse in step, so its barrier depends on the cell's size. The main method is r²SCAN+rVV10. The other methods have only the saddle that is highest in the main one. Barriers have no measured values. The nearest checks against measurements follow, for r²SCAN+rVV10. The steepest slope of a uniform reversal's energy against its polarisation, on the route where it's least, against the coercive fields along c of (111) HfO2 films with Ce, Y or Zr: 7.7 times as large on 5 values (mark 50%). This missed our marks. Films switch by nuclei and moving walls."], "members": [{"member": "Al", "note": "The polar phase isn't kept in r²SCAN. Its rows are in step at its top. Its own record lists a doubt. In PET-MAD the free path passes through a structure 32 meV per formula unit below both polar states. The barrier that is given counts from the start, and the climb out of that structure is larger. On the free path HSE06 has only a point at the r²SCAN+rVV10 top, and is much lower there. Its own top may lie elsewhere on that path and be higher.", "r²SCAN+rVV10": 4.0, "PBEsol": 4.2, "LDA": 5.8, "HSE06": 1.8}, {"member": "Sc", "r²SCAN+rVV10": 41.4, "PBEsol": 38.7, "LDA": 43.7}, {"member": "Y", "note": "Its rows are in step at its top. Its own record lists a doubt. On the free path HSE06 has only a point at the r²SCAN+rVV10 top, and is much lower there. Its own top may lie elsewhere on that path and be higher. The free path's top lies at 0.51 eV a cell in PET-MAD and 0.92 in r²SCAN+rVV10, where an atom has moved 0.07 Å from the path. So the search is a poor guide here, and it wasn't tested that this saddle still joins the two states.", "r²SCAN+rVV10": 28.8, "r²SCAN": 22.5, "PBEsol": 27.2, "LDA": 34.2, "HSE06": 16.6}, {"member": "La", "note": "Not every route had a reversed state to search towards. Its own record lists a doubt. The structure found as the free path's top lies no higher than an end of its path in HSE06 (-2.6 meV per formula unit), so it's no top there, and isn't given as a barrier. r²SCAN+rVV10 found no saddle near the free path's top, which was only relaxed across PET-MAD's path, and wasn't relaxed in other functionals. The free path's top lies at 0.35 eV a cell in PET-MAD and 0.74 in r²SCAN+rVV10, where an atom has moved 0.75 Å from the path. So the search is a poor guide here, and it wasn't tested that this saddle still joins the two states."}]}, {"quantity": "the polarisation that reverses by the tetragonal structure, in μC/cm²", "methods_and_checks": ["DFT, from structures that the learned potential PET-MAD proposed. Each semilocal functional has its own relaxations, and any other method is a single point on those of r²SCAN+rVV10. The nearest checks against measurements follow, for r²SCAN+rVV10. The polarisation by the tetragonal route, against spontaneous ones inferred from Y-doped HfO2 films: 12% off on 3 values (mark 20%). This met our marks. That polarisation, against √3 times the remanent one of (111) HfO2 films with Ce, Y or Zr: 2.1 times as large on 5 values (mark 20%); the changes are 46% off; 2 of 2 go the right way. This missed our marks. A remanent value counts only the part of a film that is polar and switches."], "members": [{"member": "Al", "note": "The polar phase isn't kept in r²SCAN.", "r²SCAN+rVV10": 40.0, "PBEsol": 41.3, "LDA": 48.5}, {"member": "Sc", "r²SCAN+rVV10": 51.5, "r²SCAN": 48.7, "PBEsol": 51.8, "LDA": 55.1}, {"member": "Y", "r²SCAN+rVV10": 49.7, "r²SCAN": 46.7, "PBEsol": 49.9, "LDA": 53.1}, {"member": "La", "note": "No value, as the reversed state relaxed to a structure nearer to the Pbcn phase."}], "agreement": {"margin": 0.3, "all methods": {"on_each_member's_sign": {"agree": 3, "disagree": 0}, "on_each_pair's_order": {"agree": 3, "disagree": 0}}, "PBEsol against r²SCAN+rVV10": {"on_each_member's_sign": {"agree": 3, "disagree": 0}, "on_each_pair's_order": {"agree": 3, "disagree": 0}, "mean_difference": 0.6, "mean_absolute_difference_as_percent_of_the_mean_size": 1.3, "mean_absolute_difference_in_changes_between_members_as_percent_of_their_mean_size": 9.6}, "LDA against r²SCAN+rVV10": {"on_each_member's_sign": {"agree": 3, "disagree": 0}, "on_each_pair's_order": {"agree": 3, "disagree": 0}, "mean_difference": 5.17, "mean_absolute_difference_as_percent_of_the_mean_size": 11.0, "mean_absolute_difference_in_changes_between_members_as_percent_of_their_mean_size": 44.3}, "r²SCAN against r²SCAN+rVV10": {"on_each_member's_sign": {"agree": 2, "disagree": 0}, "on_each_pair's_order": {"agree": 1, "disagree": 0}, "mean_difference": -2.9, "mean_absolute_difference_as_percent_of_the_mean_size": 5.7, "mean_absolute_difference_in_changes_between_members_as_percent_of_their_mean_size": 11.1}}}, {"quantity": "the polarisation that reverses across the cation planes, in μC/cm²", "methods_and_checks": ["DFT, from structures that the learned potential PET-MAD proposed. Each semilocal functional has its own relaxations, and any other method is a single point on those of r²SCAN+rVV10. The nearest checks against measurements follow, for r²SCAN+rVV10. The polarisation by the tetragonal route, against spontaneous ones inferred from Y-doped HfO2 films: 12% off on 3 values (mark 20%). This met our marks. That polarisation, against √3 times the remanent one of (111) HfO2 films with Ce, Y or Zr: 2.1 times as large on 5 values (mark 20%); the changes are 46% off; 2 of 2 go the right way. This missed our marks. A remanent value counts only the part of a film that is polar and switches."], "members": [{"member": "Al", "note": "The polar phase isn't kept in r²SCAN.", "r²SCAN+rVV10": 81.6, "PBEsol": 80.6, "LDA": 77.0}, {"member": "Sc", "r²SCAN+rVV10": 71.0, "r²SCAN": 72.9, "PBEsol": 70.8, "LDA": 69.9}, {"member": "Y", "r²SCAN+rVV10": 70.8, "r²SCAN": 72.9, "PBEsol": 70.6, "LDA": 69.7}, {"member": "La", "r²SCAN+rVV10": 74.1, "r²SCAN": 76.2, "PBEsol": 74.2, "LDA": 73.8}], "agreement": {"margin": 0.3, "all methods": {"on_each_member's_sign": {"agree": 4, "disagree": 0}, "on_each_pair's_order": {"agree": 5, "disagree": 0, "too_close_to_tell": 1}}, "PBEsol against r²SCAN+rVV10": {"on_each_member's_sign": {"agree": 4, "disagree": 0}, "on_each_pair's_order": {"agree": 5, "disagree": 0, "too_close_to_tell": 1}, "mean_difference": -0.325, "mean_absolute_difference_as_percent_of_the_mean_size": 0.5, "mean_absolute_difference_in_changes_between_members_as_percent_of_their_mean_size": 9.3}, "LDA against r²SCAN+rVV10": {"on_each_member's_sign": {"agree": 4, "disagree": 0}, "on_each_pair's_order": {"agree": 5, "disagree": 0, "too_close_to_tell": 1}, "mean_difference": -1.77, "mean_absolute_difference_as_percent_of_the_mean_size": 2.4, "mean_absolute_difference_in_changes_between_members_as_percent_of_their_mean_size": 36.3}, "r²SCAN against r²SCAN+rVV10": {"on_each_member's_sign": {"agree": 3, "disagree": 0}, "on_each_pair's_order": {"agree": 2, "disagree": 0, "too_close_to_tell": 1}, "mean_difference": 2.03, "mean_absolute_difference_as_percent_of_the_mean_size": 2.8, "mean_absolute_difference_in_changes_between_members_as_percent_of_their_mean_size": 6.1}}}]}